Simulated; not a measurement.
{"formula": "SrBi4Si3O13", "space_group": "P6_3", "property": "refractive index and optical absorption", "method": {"name": "r²SCAN by independent particles, moved to HSE06's gap, without excitons, local fields, phonons or spin–orbit coupling", "program": "dft", "known_error": "In our tests on 54 crystals with direct gaps over 1.2 eV, it missed the refractive index measured below the gap by 3% on average, while Abbe numbers were about a quarter too high, and absorption near the edge was often only half the measured."}, "notes": ["If p, d or f levels of Bi form a band edge, spin–orbit coupling mixes them, which can brighten a weak or forbidden transition, though not one that parity forbids.", "The onsets share the error of HSE06's gap. In our tests on 56 compounds of Tl, Pb or Bi, HSE06 without spin–orbit coupling missed the measured gap by 0.5 eV on average, and was usually too wide.", "Coordinates of k are in the reciprocal axes of the conventional cell.", "The remaining notes are on the crystal's structure and ground state.", "With spin–orbit coupling a gap in r²SCAN is usually too narrow, so it needn't be nearer the real one than the gap without."], "caution": "Some of these results are doubtful; see the notes after them.", "values": {"refractive_index_at_long_wavelengths": 2.03, "electronic_permittivity": 4.11, "refractive_index_at_589_nm": 2.08, "refractive_index_at_589_nm_by_polarisation": {"across c": 2.09, "along c": 2.04}, "birefringence_at_long_wavelengths": 0.042, "birefringence_at_589_nm": 0.05, "abbe_number": 29, "onset_of_direct_absorption_at_1_per_μm_eV": 5.06, "onset_above_band_gap_eV": 0.18, "onset_of_direct_absorption_at_10_per_μm_eV": 5.2, "direct_absorption_at_589_nm_per_μm": 0, "efficiency_of_an_ideal_solar_cell_0.5_μm_thick_by_direct_absorption_percent": 0.0}, "structure": {"cell": {"a": 9.671, "c": 7.227}, "sites": [["Sr", "2b", "1/3", "2/3", -0.0046], ["Bi", "2b", "1/3", "2/3", 0.4825], ["Bi", "6c", 0.0137, 0.2385, 0.7901], ["Si", "6c", 0.0231, 0.6214, 0.752], ["O", "2a", 0, 0, 0.3497], ["O", "6c", 0.0697, 0.7395, 0.5704], ["O", "6c", 0.0984, 0.7513, 0.9223], ["O", "6c", 0.1179, 0.5228, 0.7431], ["O", "6c", 0.1678, 0.4939, 0.2703]], "relaxed_in": "r²SCAN", "starting_structure": "a guess, made by putting other elements into another crystal's structure, and relaxing or resizing it with learned potentials"}, "ground_state": {"method": "r²SCAN", "program": "dft", "energy_above_hull_meV_per_atom": 7, "magnetic_order": "none"}, "notes_on_the_results": {"notes": ["Every transition is moved up by 0.76 eV, which makes the least direct gap 5.06 eV, as in HSE06. The band gap in HSE06 is 4.88 eV, and without phonons nothing is absorbed between the two.", "The transition across r²SCAN's least direct gap, at a point near k = (0.07, 0.33, 0.28), is weak: its Kane energy 2|p|²/m is 0.25 eV, as a mean over polarisations (0.37 across c and 0.00 along c). The first transition at that point whose mean Kane energy is 1 eV or more lies 0.44 eV higher.", "The polarisations' onsets lie close together: their spread, from where one reaches 1 per μm to where all do, is 0.07 eV.", "Up to 12 eV, the mean ε₂, smoothed by 0.1 eV, has a peak of 7.8 at 7.0 eV.", "Spin–orbit coupling, which is left out, narrows the least direct gap by 0.75 eV, and may move the onsets by as much.", "The remaining notes are on the crystal's structure and ground state.", "The ground state's band edges weren't searched for again with spin–orbit coupling, so its gap with that may be too wide.", "Without spin–orbit coupling, a wide gap in r²SCAN of an oxide of Bi is typically within about 10% of the measured edge of absorption."]}, "run_times": {"this_property": ["HSE06 single point with band energies (42 atoms, 12 k-points, bands at 8 k-points): 2.1 min on 16 vCPUs (AMD EPYC).", "r²SCAN single point with independent-particle optics (42 atoms, 36 k-points, 295 bands, k·p interpolation between the k-points): 3.4 min on 4 vCPUs (AMD EPYC).", "r²SCAN single point with independent-particle optics (42 atoms, 36 k-points, 1 k-point for the optics, 82 empty bands): 33 s on 16 vCPUs (AMD EPYC).", "Together these used 57 vCPU-minutes."]}}